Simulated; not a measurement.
{"case": "B in place of Ge or Si at the interface of C49-TiSi₂(010) on Si₀.₅Ge₀.₅(001)", "method": "The results below are calculated by density functional theory, and not measured. Each follows the name of its functional. The learned potential PET-MAD relaxed 361 starting structures. From its lowest and displacements of the best, r²SCAN in our DFT code (PAW, 500 eV, Gaussian smearing of 0.1 eV) relaxed 27 to 0.02 eV/Å on a shifted 3×3 k-mesh, and gave the listed sites' values on 5×5. The slab has a dipole correction. Its two ends are held, at the distance that PET-MAD's relaxation or else the clean cell gave, unless r²SCAN's stress across it was over 0.3 GPa and so reset that. HSE06, also in our DFT code, ran on the whole cell at r²SCAN's structures. Its value is its difference from r²SCAN on 3×3, added to r²SCAN's. Taking that on 2×2 instead moves the energies and shifts that are given by up to 0.05 eV. For 5 of HSE06's sites our DFT code warned that a state with a gap or unpaired electrons might lie lower, which wasn't pursued. Band edges are the bulk crystal's in the same functional, placed in the cell by the potential at its atoms. For the lower density, only each region's lowest site, and any undistorted rival of a distorted one, were relaxed again by r²SCAN in a wider cell, with spin where they had it and values on 3×3. The meshes leave a change of under about 0.03 eV between the densities unresolved. A site has spin only where a moment is given. Nothing has spin–orbit coupling.", "check_against_measurements": "This method failed its check against measurements: r²SCAN missed 14 segregation and partition energies at silicides and germanides by 0.46 eV (root mean square), against 0.28 eV for guessing zero, though nearly all of those rest on one study each and about half weren't at equilibrium. Its shifts at the lowest site missed 22 measured changes in the effective barrier, mostly at unknown densities of dopant, by 0.26 eV, against 0.29 eV for guessing no change, and had the right sign for only 11 of the 15 that were 0.1 eV or more. No measurement tested the segregation energy from the semiconductor's interior, which site is lowest, the barriers themselves, or any value in HSE06 or at the lower density.", "numerical_checks": "In 24 cases at contacts, r²SCAN single points in VASP came within 0.08 eV of our DFT code's for one segregation energy each and any shift, and a finer k-mesh moved those by up to 0.04 eV. A longer search found no lower site for that energy but for a form of Se in Si that only a dense sheet can take. A slab thinner by a fifth moved four dopants' energies at one contact by up to 0.07 eV from the semiconductor's interior and 0.13 eV from the metal's.", "limits": "This is one ordered interface at 0 K, with one dopant atom in each cell. It has no steps, dislocations, vacancies, clusters or second phases, which can dominate a real sample, and nothing tests whether so much of the dopant would dissolve.", "interface": "Calculated figures here are r²SCAN's, unless another method is named. C49-TiSi₂ (space group Cmcm, with a = 3.53, b = 13.52 and c = 3.57 Å before straining) is laid with its (010) face on Si₀.₅Ge₀.₅(001), and its [1 0 1] direction along the semiconductor's [2 1 0]. The semiconductor has r²SCAN's own lattice, and the contact is strained to fit it, by −1.0% both along that direction and across it, with a shear strain of 0.5%. That leaves it under a mean compression of 2.8 GPa, which a relaxed film lacks. That stress raises a dopant's energy inside the contact by about 0.09 eV for each 5 Å³ that it adds, and does the opposite for one that shrinks the crystal. This orientation was picked because it fits a small cell, and needn't be the one in which a real film grows. The SiGe is an ordered stand-in for the random alloy, in which every atom has two Si and two Ge neighbours. The Si₀.₅Ge₀.₅ ends in a plane of 2 Si and 2 Ge, with 1 bond between those atoms. The next plane has 5 Si, and the one over it 5 Ti. The bonds from the semiconductor to the contact, up to 1.2 times the sum of the covalent radii, are 3 Ge–Si of 2.45 to 2.68 Å, 2 Si–Si of 2.37 to 2.39 Å, 2 Si–Ti of 2.64 to 2.83 Å and 2 Ge–Ti of 2.68 to 2.81 Å. The slab has 29 Å of the semiconductor under 17 Å of the contact. The contact's far face is held on the strained crystal's sites, and is bare. Hydrogen closes every bond of the semiconductor's far face. The learned potential PET-MAD searched over where each crystal ends and how the two lie, with single atoms of Ti and Si added or removed, and r²SCAN relaxed 10 of its lowest structures. The lowest of those was taken. Short anneals with that potential then found no lower arrangement of the same atoms, and in r²SCAN another is only 0.16 eV higher. The search may have missed a lower structure, and kept only abrupt ones, so any mixing or further reaction of the two crystals is left out. The structure wasn't compared with a measured one.", "definitions": "The segregation energy is that of the cell with B on the lowest site found at the interface, less that with it on the lowest found in one side's interior, both in place of Ge or Si. It is negative where the dopant prefers the interface, which reaches from about 4.0 Å under the boundary to 4.6 Å over it. The boundary is the height at which Si₀.₅Ge₀.₅, below, meets C49-TiSi₂. The energies in sites count from that lowest site at the interface. Every cell is neutral and has one dopant, so in an interior too the dopants form a sheet. Its carriers can pass to the other side, 1 to 2 nm away, so that reference isn't a bulk crystal's at a set Fermi level. The shift is the doped cell's barrier for electrons less the clean cell's, from the electrostatic potential at the deep atoms of each side, so that it includes any band bending in the first 1 to 2 nm. The barrier for holes changes by as much the other way. A barrier lies between the Fermi level and a band edge of bulk Si₀.₅Ge₀.₅, and is negative where the Fermi level is in that band. B was also tried in place of Ti or as an interstitial, with DFT only where the potential put that near the lowest. Sites that replace different atoms are compared at the chemical potentials that the crystals Si, Ge and TiSi₂ set.", "warnings": ["Some of these results are doubtful; see the notes after them."], "dopant_density_in_1e14_per_cm2": 1.62, "segregation_energy_eV": {"from the interior of Si₀.₅Ge₀.₅": {"r2SCAN": -0.37, "HSE06": -0.47}, "from the interior of C49-TiSi₂": {"r2SCAN": 0.4, "HSE06": 0.36}}, "electron_barrier_shift_eV": {"r2SCAN": 0.32, "HSE06": 0.5}, "lowest_site_at_the_interface": {"relaxed_in": "r2SCAN", "place": "the third atomic layer of Si₀.₅Ge₀.₅", "sort": "in place of Si", "height_over_the_boundary_A": -3.8, "neighbours": "2 Si at 2.06 Å and 2 Ge at 2.16 to 2.17 Å", "replaces_atom": 79}, "partition_energy_eV": {"inside C49-TiSi₂ less inside Si₀.₅Ge₀.₅": {"r2SCAN": -0.77, "HSE06": -0.83}}, "barriers_eV": {"r2SCAN": {"clean": {"for electrons": 0.39, "for holes": 0.2}, "doped": {"for electrons": 0.71, "for holes": -0.12}}, "HSE06": {"clean": {"for electrons": 0.53, "for holes": 0.4}, "doped": {"for electrons": 1.03, "for holes": -0.1}}}, "at_a_lower_density_in_r2SCAN": {"dopant_density_in_1e14_per_cm2": 0.81, "segregation_energy_eV": {"from the interior of Si₀.₅Ge₀.₅": -0.33, "from the interior of C49-TiSi₂": 0.31}, "electron_barrier_shift_eV": 0.24, "neighbours_at_the_interface": "2 Si at 2.04 to 2.05 Å and 2 Ge at 2.15 Å"}, "over_all_sorts_of_site_in_r2SCAN": {"lowest_sort": {"at the interface": "as an interstitial", "inside Si₀.₅Ge₀.₅": "in place of Si", "inside C49-TiSi₂": "in place of Si"}, "segregation_energy_eV": {"from the interior of Si₀.₅Ge₀.₅": -1.35, "from the interior of C49-TiSi₂": -0.58}, "electron_barrier_shift_eV": 0.09}, "sites": [{"relaxed_in": "r2SCAN", "place": "the interior of Si₀.₅Ge₀.₅", "sort": "in place of Ge", "height_over_the_boundary_A": -16.2, "neighbours": "2 Si at 2.09 to 2.10 Å and 2 Ge at 2.16 Å", "replaces_atom": 46, "counts_as_the_interface": false, "energy_eV": {"r2SCAN": 0.41}, "raises_the_upper_ends_levels_against_the_lowers_by_eV": {"r2SCAN": -0.42}}, {"relaxed_in": "r2SCAN", "place": "the interior of Si₀.₅Ge₀.₅", "sort": "in place of Si", "height_over_the_boundary_A": -13.4, "neighbours": "2 Si at 2.09 to 2.10 Å and 2 Ge at 2.15 to 2.16 Å", "replaces_atom": 48, "counts_as_the_interface": false, "energy_eV": {"r2SCAN": 0.37, "HSE06": 0.47}, "raises_the_upper_ends_levels_against_the_lowers_by_eV": {"r2SCAN": -0.35}}, {"relaxed_in": "r2SCAN", "place": "the sixth atomic layer of Si₀.₅Ge₀.₅", "sort": "in place of Si", "height_over_the_boundary_A": -7.8, "neighbours": "2 Si at 2.09 Å and 2 Ge at 2.15 to 2.16 Å", "replaces_atom": 73, "counts_as_the_interface": false, "energy_eV": {"r2SCAN": 0.26}, "raises_the_upper_ends_levels_against_the_lowers_by_eV": {"r2SCAN": -0.3}}, {"relaxed_in": "r2SCAN", "place": "the third atomic layer of Si₀.₅Ge₀.₅", "sort": "in place of Si", "height_over_the_boundary_A": -3.8, "neighbours": "2 Si at 2.06 Å and 2 Ge at 2.16 to 2.17 Å", "replaces_atom": 79, "counts_as_the_interface": true, "energy_eV": {"r2SCAN": 0.0, "HSE06": 0.0}, "electron_barrier_shift_eV": {"r2SCAN": 0.32, "HSE06": 0.5}}, {"relaxed_in": "r2SCAN", "place": "the third atomic layer of Si₀.₅Ge₀.₅", "sort": "in place of Ge", "height_over_the_boundary_A": -3.8, "neighbours": "2 Si at 2.07 Å and 2 Ge at 2.16 to 2.17 Å", "replaces_atom": 93, "counts_as_the_interface": true, "energy_eV": {"r2SCAN": 0.07}, "electron_barrier_shift_eV": {"r2SCAN": 0.32}}, {"relaxed_in": "r2SCAN", "place": "the second atomic layer of Si₀.₅Ge₀.₅", "sort": "in place of Si", "height_over_the_boundary_A": -2.4, "neighbours": "2 Si at 2.06 to 2.10 Å and 2 Ge at 2.16 to 2.17 Å", "replaces_atom": 80, "counts_as_the_interface": true, "energy_eV": {"r2SCAN": 0.05, "HSE06": 0.0}, "electron_barrier_shift_eV": {"r2SCAN": 0.29, "HSE06": 0.42}}, {"relaxed_in": "r2SCAN", "place": "the second atomic layer of Si₀.₅Ge₀.₅", "sort": "in place of Si", "height_over_the_boundary_A": -2.3, "neighbours": "2 Si at 2.09 to 2.10 Å and 2 Ge at 2.14 to 2.19 Å", "replaces_atom": 92, "counts_as_the_interface": true, "energy_eV": {"r2SCAN": 0.11}, "electron_barrier_shift_eV": {"r2SCAN": 0.29}}, {"relaxed_in": "r2SCAN", "place": "the first atomic layer of Si₀.₅Ge₀.₅", "sort": "in place of Ge", "height_over_the_boundary_A": -0.7, "neighbours": "3 Si at 2.11 to 2.17 Å, 1 Ge at 2.16 Å and 1 Ti at 2.49 Å", "replaces_atom": 84, "counts_as_the_interface": true, "energy_eV": {"r2SCAN": 0.16}, "electron_barrier_shift_eV": {"r2SCAN": 0.14}}, {"relaxed_in": "r2SCAN", "place": "the interface", "sort": "as an interstitial", "height_over_the_boundary_A": 0.1, "neighbours": "3 Si at 2.06 to 2.09 Å, 1 Ge at 2.18 Å and 2 Ti at 2.40 to 2.44 Å", "counts_as_the_interface": true, "energy_eV": {"r2SCAN": -0.98, "HSE06": -0.97}, "electron_barrier_shift_eV": {"r2SCAN": 0.09, "HSE06": 0.15}}, {"relaxed_in": "r2SCAN", "place": "the interior of C49-TiSi₂", "sort": "in place of Si", "height_over_the_boundary_A": 7.5, "neighbours": "2 Si at 2.06 Å and 6 Ti at 2.56 to 2.57 Å", "replaces_atom": 128, "counts_as_the_interface": false, "energy_eV": {"r2SCAN": -0.4, "HSE06": -0.36}}], "change_in_an_electrons_potential_energy": {"about": "In r²SCAN, with the dopant on that lowest site: the median over the other atoms in slices of 4 Å, against the deep atoms of Si₀.₅Ge₀.₅.", "height_over_the_boundary_A": [-29, -26, -22, -18, -13, -10, -6, -2, 2, 7, 10, 14, 17], "eV": [-0.01, -0.01, 0.0, 0.01, 0.04, 0.08, 0.14, -0.05, -0.28, -0.31, -0.31, -0.32, -0.32]}, "structures": {"about": "Cartesian positions in Å, both relaxed in r²SCAN. The doped one has the lowest site at the interface, and began from PET-MAD's relaxed structure. Atoms count from 1.", "cell": [[5.5488, 5.5488, 0.0], [-5.5488, 5.5488, 0.0], [0.0, 0.0, 61.5649]], "boundary_z": 37.86, "held_atoms": [1, 2, 3, 5, 17, 18, 19, 21, 33, 34, 35, 36, 37, 38, 39, 40, 141, 143, 144, 149, 151, 152, 157, 159, 160, 165, 167, 168, 173, 175, 176], "clean": ["Si -1.582 3.877 7.877", "Ge 1.146 6.705 7.832", "Si -0.002 8.294 9.186", "Si -1.340 6.912 10.558", "Ge -2.709 5.556 9.133", "Ge -4.159 4.162 10.533", "Si -0.030 11.051 11.935", "Si -1.361 9.669 13.323", "Ge -2.748 8.291 11.929", "Ge 1.350 1.354 13.316", "Si -0.029 2.739 14.712", "Si 4.187 6.904 16.099", "Ge 2.804 5.519 14.704", "Ge 1.355 4.133 16.095", "Si -0.030 5.520 17.485", "Ge -2.745 2.747 17.486", "Si -1.583 9.426 7.876", "Ge 1.146 1.156 7.832", "Si -0.001 2.745 9.186", "Si -1.340 1.363 10.557", "Ge 2.839 5.557 9.132", "Ge 1.390 4.162 10.533", "Si -0.029 5.502 11.935", "Si -1.361 4.120 13.323", "Ge 2.800 8.291 11.928", "Ge 1.351 6.903 13.316", "Si -0.029 8.288 14.711", "Si -1.362 6.904 16.097", "Ge -2.745 5.518 14.704", "Ge 1.355 9.681 16.096", "Si -0.030 11.068 17.487", "Ge -2.745 8.295 17.484", "H -2.648 2.873 7.648", "H -1.130 4.266 6.517", "H 0.110 5.599 7.601", "H 1.552 7.171 6.435", "H -2.649 8.422 7.647", "H -1.129 9.815 6.517", "H -5.438 5.599 7.603", "H 1.552 1.621 6.434", "Si -1.361 4.136 18.875", "Ge 1.353 6.910 18.874", "Si -0.031 8.298 20.265", "Si -1.362 6.913 21.655", "Ge -2.745 5.525 20.263", "Ge 1.354 9.689 21.651", "Si 5.518 5.531 23.037", "Si -1.360 9.697 24.429", "Ge -2.746 8.302 23.046", "Ge 1.349 1.367 24.432", "Si -0.033 2.757 25.822", "Si -1.364 1.373 27.217", "Ge 2.805 5.535 25.821", "Ge 1.354 4.148 27.205", "Si -0.034 5.550 28.578", "Ge -2.742 2.758 28.618", "Si -1.362 9.683 18.875", "Ge 1.354 1.362 18.874", "Si -0.029 2.751 20.263", "Si -1.362 1.365 21.648", "Ge 2.802 5.523 20.263", "Ge 1.354 4.139 21.656", "Si -0.031 5.529 23.046", "Si -1.365 4.140 24.431", "Ge -2.745 2.753 23.038", "Ge 1.356 6.920 24.431", "Si -0.026 8.314 25.817", "Si -1.363 6.923 27.187", "Ge -2.753 5.525 25.819", "Ge 1.352 9.695 27.227", "Si 5.511 5.539 28.615", "Ge -2.743 8.301 28.581", "Si -1.349 4.174 29.978", "Ge 1.338 6.918 29.994", "Si -0.038 8.316 31.386", "Si -1.367 6.929 32.778", "Ge -2.742 5.541 31.379", "Ge 1.355 9.706 32.771", "Si -0.046 0.081 34.066", "Si 4.239 4.278 35.501", "Ge -2.695 8.297 34.242", "Ge 1.319 1.363 35.595", "Si 0.000 2.793 37.016", "Ge 2.780 5.544 36.977", "Si -1.378 9.682 29.986", "Ge 1.362 1.386 29.989", "Si -0.005 2.806 31.364", "Si -1.366 1.388 32.647", "Ge 2.767 5.500 31.374", "Ge 1.348 4.147 32.866", "Si -0.097 5.554 34.225", "Si -1.397 4.051 35.541", "Ge 2.817 8.243 34.088", "Ge 1.342 6.957 35.579", "Si 0.414 8.819 36.805", "Ge -3.251 5.007 36.818", "Ti 1.372 9.676 39.329", "Ti -0.823 8.578 43.480", "Si 1.387 9.680 44.101", "Si -0.865 8.562 38.808", "Si 0.834 8.005 41.447", "Si -0.272 10.240 41.442", "Ti -3.046 7.458 39.523", "Ti 0.282 0.792 43.486", "Si -3.049 7.454 44.080", "Si 0.173 0.846 38.847", "Si -3.610 5.803 41.442", "Si 0.833 2.465 41.477", "Ti -0.785 3.019 39.524", "Ti 2.491 7.469 43.488", "Si -0.835 3.016 44.086", "Si 2.590 7.430 38.870", "Si 4.160 6.902 41.475", "Si -2.504 3.566 41.447", "Ti 3.556 5.240 39.526", "Ti 1.388 4.129 43.513", "Si 3.609 5.245 44.085", "Si 1.386 4.123 38.400", "Si 3.037 3.569 41.476", "Si 1.943 5.793 41.482", "Ti 0.274 6.353 39.535", "Ti -1.952 5.231 43.478", "Si 0.273 6.354 44.080", "Si -1.919 5.229 38.910", "Si -0.261 4.691 41.480", "Si -1.388 6.906 41.473", "Ti -3.608 5.793 46.298", "Si -0.280 10.235 45.687", "Ti 3.052 3.575 46.294", "Si 0.834 2.462 45.677", "Ti -0.277 4.685 46.294", "Si -2.495 3.575 45.687", "Ti 4.161 6.905 46.295", "Si 1.940 5.799 45.677", "Ti 0.832 8.016 46.297", "Si -1.388 6.904 45.679", "Ti -0.278 10.235 50.282", "Si -3.607 5.796 50.946", "Si 1.387 9.679 48.298", "Si 0.278 0.801 48.299", "Ti -3.052 7.461 53.073", "Si 0.277 0.802 52.583", "Si -3.607 5.796 55.065", "Si 0.832 2.467 55.065", "Ti 0.832 2.466 50.280", "Si 3.051 3.576 50.946", "Si -3.052 7.460 48.296", "Si 1.387 4.131 48.296", "Ti 3.606 5.241 53.073", "Si 1.387 4.131 52.585", "Si 3.051 3.577 55.065", "Si 1.942 5.796 55.065", "Ti -2.498 3.576 50.282", "Si -0.278 4.686 50.946", "Si -0.832 3.021 48.296", "Si -1.941 5.240 48.298", "Ti 0.277 6.351 53.073", "Si -1.943 5.241 52.583", "Si -0.278 4.686 55.065", "Si -1.388 6.906 55.065", "Ti 1.942 5.795 50.280", "Si 4.161 6.905 50.946", "Si 3.606 5.241 48.296", "Si 2.496 7.460 48.298", "Ti -0.833 3.022 53.073", "Si 2.496 7.461 52.583", "Si 4.161 6.906 55.065", "Si -2.498 3.576 55.065", "Ti -1.388 6.905 50.281", "Si 0.832 8.015 50.946", "Si 0.277 6.350 48.295", "Si -0.834 8.570 48.298", "Ti 1.387 9.680 53.073", "Si -0.833 8.570 52.583", "Si 0.832 8.016 55.065", "Si -0.278 10.235 55.065"], "doped": ["Si -1.582 3.877 8.062", "Ge 1.146 6.705 8.017", "Si -0.002 8.294 9.371", "Si -1.342 6.913 10.743", "Ge -2.709 5.556 9.318", "Ge -4.161 4.164 10.718", "Si -0.030 11.054 12.121", "Si -1.363 9.674 13.510", "Ge -2.749 8.294 12.115", "Ge 1.349 1.359 13.503", "Si -0.031 2.745 14.899", "Si 4.184 6.911 16.286", "Ge 2.803 5.524 14.892", "Ge 1.353 4.140 16.283", "Si -0.031 5.528 17.675", "Ge -2.747 2.755 17.674", "Si -1.583 9.426 8.062", "Ge 1.146 1.156 8.017", "Si -0.001 2.745 9.371", "Si -1.342 1.364 10.743", "Ge 2.839 5.557 9.317", "Ge 1.389 4.164 10.718", "Si -0.030 5.505 12.121", "Si -1.363 4.125 13.509", "Ge 2.800 8.294 12.115", "Ge 1.349 6.907 13.502", "Si -0.030 8.293 14.898", "Si -1.364 6.911 16.285", "Ge -2.746 5.524 14.891", "Ge 1.353 9.688 16.283", "Si -0.031 11.076 17.673", "Ge -2.747 8.303 17.672", "H -2.648 2.873 7.833", "H -1.130 4.266 6.702", "H 0.110 5.599 7.786", "H 1.552 7.171 6.620", "H -2.649 8.422 7.832", "H -1.129 9.815 6.702", "H -5.438 5.599 7.788", "H 1.552 1.621 6.620", "Si -1.364 4.144 19.065", "Ge 1.351 6.920 19.064", "Si -0.033 8.311 20.453", "Si -1.366 6.927 21.842", "Ge -2.749 5.536 20.452", "Ge 1.348 9.703 21.843", "Si 5.515 5.544 23.237", "Si -1.368 9.707 24.625", "Ge -2.748 8.316 23.234", "Ge 1.350 1.387 24.627", "Si -0.037 2.781 26.011", "Si -1.370 1.393 27.396", "Ge 2.794 5.551 26.010", "Ge 1.338 4.177 27.406", "Si -0.038 5.566 28.816", "Ge -2.747 2.779 28.794", "Si -1.365 9.693 19.062", "Ge 1.351 1.371 19.061", "Si -0.031 2.760 20.453", "Si -1.364 1.375 21.841", "Ge 2.801 5.534 20.452", "Ge 1.350 4.151 21.843", "Si -0.034 5.543 23.230", "Si -1.369 4.157 24.616", "Ge -2.748 2.767 23.226", "Ge 1.351 6.934 24.615", "Si -0.029 8.322 26.008", "Si -1.357 6.932 27.392", "Ge -2.749 5.543 26.011", "Ge 1.347 9.712 27.406", "Si 5.507 5.559 28.787", "Ge -2.746 8.326 28.757", "Si -1.375 4.167 30.196", "Ge 1.357 6.960 30.206", "Si -0.033 8.379 31.571", "Si -1.384 6.963 32.903", "Ge -2.789 5.551 31.568", "Ge 1.207 9.871 33.020", "B -0.079 0.098 34.158", "Si 4.372 4.436 35.410", "Ge -2.695 8.341 34.366", "Ge 1.176 1.266 35.467", "Si 0.032 2.766 37.010", "Ge 2.832 5.551 36.967", "Si -1.385 9.710 30.158", "Ge 1.359 1.408 30.152", "Si -0.025 2.772 31.558", "Si -1.234 1.283 32.938", "Ge 2.811 5.552 31.573", "Ge 1.349 4.161 32.977", "Si -0.097 5.574 34.327", "Si -1.413 4.085 35.643", "Ge 2.812 8.297 34.152", "Ge 1.355 6.996 35.640", "Si 0.392 8.852 36.823", "Ge -3.319 5.053 36.858", "Ti 1.368 9.673 39.342", "Ti -0.822 8.571 43.478", "Si 1.388 9.674 44.092", "Si -0.871 8.554 38.803", "Si 0.833 8.000 41.440", "Si -0.270 10.234 41.442", "Ti -3.045 7.442 39.511", "Ti 0.284 0.787 43.488", "Si -3.047 7.449 44.076", "Si 0.142 0.851 38.745", "Si -3.608 5.794 41.431", "Si 0.837 2.454 41.469", "Ti -0.782 3.018 39.526", "Ti 2.493 7.462 43.488", "Si -0.834 3.011 44.080", "Si 2.605 7.417 38.815", "Si 4.164 6.897 41.467", "Si -2.502 3.559 41.444", "Ti 3.560 5.226 39.527", "Ti 1.391 4.122 43.509", "Si 3.611 5.239 44.081", "Si 1.419 4.110 38.378", "Si 3.039 3.562 41.472", "Si 1.945 5.789 41.474", "Ti 0.280 6.346 39.527", "Ti -1.951 5.227 43.476", "Si 0.274 6.346 44.076", "Si -1.911 5.209 38.915", "Si -0.255 4.683 41.474", "Si -1.386 6.897 41.465", "Ti -3.606 5.789 46.298", "Si -0.278 10.231 45.682", "Ti 3.053 3.570 46.294", "Si 0.835 2.457 45.673", "Ti -0.276 4.681 46.293", "Si -2.495 3.570 45.682", "Ti 4.163 6.901 46.295", "Si 1.942 5.795 45.674", "Ti 0.833 8.012 46.297", "Si -1.386 6.899 45.676", "Ti -0.277 10.233 50.282", "Si -3.607 5.794 50.945", "Si 1.388 9.676 48.295", "Si 0.279 0.798 48.297", "Ti -3.052 7.461 53.073", "Si 0.277 0.802 52.583", "Si -3.607 5.796 55.065", "Si 0.832 2.467 55.065", "Ti 0.832 2.464 50.280", "Si 3.051 3.574 50.945", "Si -3.051 7.456 48.294", "Si 1.388 4.127 48.295", "Ti 3.606 5.241 53.073", "Si 1.387 4.131 52.583", "Si 3.051 3.577 55.065", "Si 1.942 5.796 55.065", "Ti -2.497 3.574 50.281", "Si -0.277 4.685 50.945", "Si -0.831 3.017 48.294", "Si -1.940 5.237 48.296", "Ti 0.277 6.351 53.073", "Si -1.942 5.241 52.582", "Si -0.278 4.686 55.065", "Si -1.388 6.906 55.065", "Ti 1.942 5.794 50.280", "Si 4.161 6.904 50.945", "Si 3.607 5.238 48.294", "Si 2.497 7.457 48.297", "Ti -0.833 3.022 53.073", "Si 2.497 7.460 52.582", "Si 4.161 6.906 55.065", "Si -2.498 3.576 55.065", "Ti -1.387 6.904 50.281", "Si 0.833 8.014 50.945", "Si 0.278 6.347 48.294", "Si -0.833 8.567 48.296", "Ti 1.387 9.680 53.073", "Si -0.832 8.570 52.582", "Si 0.832 8.016 55.065", "Si -0.278 10.235 55.065"]}, "notes_on_the_results": {"warnings": ["At the interface r²SCAN puts B 0.98 eV lower as an interstitial, so the main values aren't those of its lowest site.", "In r²SCAN the Fermi level of the doped cell lies at or past a band edge of Si₀.₅Ge₀.₅. Carriers then limit the shift, which depends on the method's gap and the slab's thickness.", "In HSE06 the Fermi level of the doped cell lies at or past a band edge of Si₀.₅Ge₀.₅. Carriers then limit the shift, which depends on the method's gap and the slab's thickness.", "In r²SCAN a site about halfway to the interior of Si₀.₅Ge₀.₅ differs from the like site there by −0.11 eV, so that reference depends on its depth or its neighbours."]}, "run_times": ["r²SCAN relaxation in our DFT code, 29 runs (176 to 177 atoms): 271 to 639 s each on 16 vCPUs (AMD EPYC).", "search of the dopant's sites with the learned potential PET-MAD (176 atoms): 818 s on 16 vCPUs (Intel Xeon).", "r²SCAN single point in our DFT code, 30 runs (2 to 177 atoms): 5 to 732 s each on 16 vCPUs (AMD EPYC).", "HSE06 single point in our DFT code, 6 runs (176 to 177 atoms): 310 to 1,001 s each on 60 vCPUs (AMD EPYC, Intel Xeon).", "HSE06 single point in our DFT code, 6 runs (176 to 177 atoms): 143 to 196 s each on 32 vCPUs (AMD EPYC).", "HSE06 single point in our DFT code (2 atoms): 6 s on 16 vCPUs (AMD EPYC).", "r²SCAN relaxation in our DFT code, 5 runs (352 atoms): 294 to 969 s each on 32 vCPUs (AMD EPYC).", "r²SCAN single point in our DFT code, 4 runs (352 atoms): 255 to 600 s each on 32 vCPUs (AMD EPYC).", "r²SCAN band edges of a bulk crystal in our DFT code, 2 runs (4 atoms): 8 to 9 s each on 16 vCPUs (AMD EPYC).", "HSE06 band edges of a bulk crystal in our DFT code (4 atoms): 20 s on 16 vCPUs (AMD EPYC)."]}